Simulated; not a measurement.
{"material": "amorphous SiO₂/largely crystalline HfO₂ with an oxide layer of 75% Th and 25% Ge", "family": "dipole layers between amorphous silica and largely crystalline hafnia", "design": {"dopant": "Ge", "codopant": "Th", "share": 75}, "added_cations_1e14_per_cm2": {"Ge": 1.81, "Th": 5.44}, "method": "Learned potentials made this structure. NEP89 quenched the two films, and PET-MAD relaxed them, and then, with every mass set to 25 u, melted the middle of the stack at 5000 K, held it at 3200 K for 4.5 ps, cooled it to 1400 K in 9 ps and then to 100 K, and relaxed it. r²SCAN at 500 eV (PAW, Γ point, dipole correction) then relaxed it for up to 12 steps, towards 0.12 eV/Å. Atoms tagged 0 stayed where the potentials put them, and those tagged 2 moved as one body. The undoped stacks' and crystalline oxides' values were calculated beforehand in the DFT code, with the same PAW files. A threshold shift is the vacuum step of a blank, which is the same stack with a layer of HfO₂, less this stack's.", "check_against_measurements": "This method missed its check: for six elements, differences between mean shifts were 0.32 V off, where 0.25 was allowed and predicting no change gives 0.44. That supports a large change's direction, and not its size. The other quantities are unchecked. No measured shift was compared for Ge. No measured shift was compared for Th.", "limits": "There is no silicon channel, gate metal or fixed charge, and the layer was put at the interface by hand. The potentials have no explicit long-range electrostatics. PET-MAD's energies favour large dipoles more than r²SCAN's do, so it probably exaggerates differences between layers. The slab's free faces can set its gap. The melt's height is fixed by an assumed volume for each oxide, which the added thickness mostly repeats.", "note": "This is one small glass. Its step scatters from glass to glass by 0.6 to 1.2 V, depending on the layer, so only the mean of many is a prediction. A state's shares are as the DFT code divides it among the atoms, and another division would give other shares.", "zero_of_the_shifts": "The blank only adds HfO₂ to HfO₂, which should shift nothing, yet its vacuum step lies 0.26 ± 0.05 V from that of the stack with no layer, for an unknown cause. So the zero of these shifts is unsure by about that much, and those from the blank were mostly more negative than the measured ones.", "threshold_shift_of_all_cells_V": {"mean": -0.305, "standard_error": 0.062, "cells": 126, "mean_from_the_stack_with_no_layer": -0.036}, "r2SCAN": {"vacuum_step_hafnia_less_silica_eV": -0.725, "slab_gap_eV": 4.242, "highest_filled_state_shares": {"O": 0.95, "Si": 0.0, "Hf": 0.05, "Th": 0.0, "Ge": 0.0}, "lowest_empty_state_shares": {"O": 0.56, "Si": 0.07, "Hf": 0.08, "Th": 0.25, "Ge": 0.05}, "threshold_shift_V": -1.133, "largest_force_left_eV_per_angstrom": 0.347, "dopants": {"Ge": {"effective_coordination_number": 4.09, "oxygen_bond_angstrom": 1.774, "share_of_its_oxygens_on_Si": 0.11, "share_of_its_oxygens_on_Hf": 0.78}, "Th": {"effective_coordination_number": 5.56, "oxygen_bond_angstrom": 2.347, "share_of_its_oxygens_on_Si": 0.45, "share_of_its_oxygens_on_Hf": 0.52}}, "Si_O_Si_bridges": 42, "oxygens_on_one_Si": 12, "O_O_bonds": 0}, "structure_from_the_learned_potentials": {"cell_angstrom": [10.5, 10.5, 30.0], "elements": "O O Si O Si O O O O O Si Si O O O O O O O Si O O Si O O O O O Si O O O O Si O Si O Si O O Si O O O Si O O O Si O Si Si Si Si Si O O O O O O O O O Si Si Si Si O Si O Si Hf O O O Hf Hf O O O O O O Hf Hf O O O O O O O O O O O O O O O Hf Hf O O Hf Hf O O Hf Hf O O O Hf O O Hf Hf Hf O Hf O O O O O Hf O O Hf Hf O Hf O O O O Hf Hf O O Hf Hf O O O O Th Th O Th O Th O Th O Ge O O O Th O O O O Ge O", "tags": "000100110111100000111011001101010000010101100100101111111100111110000000112212212121222121111221222222112111122221221122112121122211211112121112111111111111111111111111", "positions_angstrom": [[3.497, 2.172, 6.473], [4.709, 10.22, 8.8], [0.591, 2.062, 8.835], [7.475, 2.58, 9.574], [2.102, 1.363, 6.483], [1.678, 7.81, 5.375], [0.616, 2.138, 10.448], [3.265, 1.382, 10.595], [9.574, 1.588, 8.491], [8.605, 0.469, 10.704], [6.877, 4.031, 9.987], [9.387, 5.236, 11.602], [5.601, 3.914, 10.943], [1.025, 2.388, 5.818], [9.637, 4.157, 6.566], [4.038, 8.484, 6.027], [7.383, 0.137, 8.442], [5.687, 0.768, 6.633], [4.251, 6.906, 11.354], [7.001, 3.013, 16.569], [10.262, 5.911, 10.397], [10.448, 8.305, 9.108], [4.613, 1.024, 9.766], [8.018, 4.748, 10.913], [1.365, 6.654, 7.756], [8.922, 6.267, 8.187], [8.518, 7.772, 10.592], [2.34, 7.779, 10.025], [2.509, 8.99, 6.133], [0.348, 8.257, 12.033], [2.26, 10.498, 5.608], [4.405, 1.691, 12.948], [4.19, 7.248, 8.404], [8.236, 1.189, 9.31], [9.948, 6.637, 5.84], [6.011, 10.142, 7.774], [7.526, 5.428, 6.146], [3.625, 6.722, 9.845], [5.747, 3.474, 6.548], [2.428, 10.326, 12.604], [4.978, 2.168, 7.087], [8.306, 3.563, 15.774], [10.221, 3.972, 12.209], [4.911, 2.234, 8.73], [9.001, 5.64, 6.695], [4.268, 7.724, 14.507], [5.216, 6.1, 6.508], [1.629, 1.094, 8.032], [0.333, 2.489, 11.999], [0.963, 3.523, 8.195], [4.827, 9.274, 14.731], [9.488, 7.046, 9.487], [5.708, 0.657, 12.545], [2.949, 1.238, 12.195], [9.277, 8.002, 12.055], [3.195, 5.183, 9.89], [5.268, 9.746, 13.175], [1.905, 2.468, 12.602], [6.573, 4.87, 8.601], [2.074, 9.091, 7.686], [8.629, 9.341, 12.759], [5.701, 0.699, 10.927], [9.893, 1.37, 12.729], [7.232, 1.048, 12.951], [8.613, 0.419, 12.313], [6.244, 4.941, 6.994], [4.938, 7.596, 7.036], [1.471, 7.997, 8.681], [6.199, 8.6, 7.308], [1.042, 6.544, 6.157], [1.518, 5.007, 5.873], [0.704, 3.779, 6.592], [9.865, 9.04, 20.44], [8.337, 0.023, 20.875], [6.414, 6.456, 22.81], [9.914, 3.933, 22.62], [8.033, 6.642, 19.292], [8.163, 5.34, 23.102], [8.159, 9.219, 24.556], [6.358, 1.614, 16.018], [6.413, 3.931, 22.618], [6.296, 5.503, 19.158], [2.913, 6.455, 22.811], [2.592, 9.959, 18.598], [4.662, 5.341, 23.102], [1.162, 0.093, 23.088], [8.166, 6.78, 24.622], [5.732, 4.042, 16.458], [9.912, 1.212, 22.802], [6.848, 0.345, 18.925], [8.651, 5.998, 17.547], [2.25, 5.889, 13.363], [6.181, 9.13, 15.578], [4.66, 9.22, 24.56], [4.663, 6.78, 24.625], [2.024, 2.12, 19.791], [6.41, 9.184, 22.606], [4.661, 3.966, 24.571], [9.913, 6.458, 22.8], [4.661, 1.525, 24.616], [9.913, 9.186, 22.604], [6.414, 7.93, 24.192], [4.39, 6.352, 19.057], [4.884, 8.042, 20.048], [2.913, 9.181, 22.605], [1.758, 5.925, 15.399], [9.828, 3.69, 20.492], [9.47, 0.675, 16.325], [0.002, 5.104, 15.394], [1.162, 5.341, 23.101], [9.913, 7.928, 24.187], [1.164, 3.967, 24.573], [1.162, 1.524, 24.618], [10.434, 4.355, 18.687], [2.913, 7.93, 24.193], [2.912, 1.207, 22.8], [2.931, 4.873, 18.949], [6.292, 3.992, 20.527], [9.913, 2.674, 24.2], [6.412, 2.673, 24.198], [9.784, 1.9, 19.303], [8.885, 6.328, 15.694], [8.161, 3.966, 24.574], [8.334, 5.107, 20.813], [2.911, 3.931, 22.617], [4.671, 10.341, 20.971], [7.058, 6.31, 15.048], [4.661, 0.091, 23.086], [1.158, 6.779, 24.622], [6.412, 1.208, 22.804], [5.23, 5.894, 15.417], [3.089, 3.642, 20.528], [8.162, 1.524, 24.62], [3.061, 9.175, 20.451], [1.157, 9.893, 20.948], [7.068, 8.279, 18.515], [8.005, 8.021, 20.832], [1.161, 9.219, 24.558], [1.145, 6.028, 19.034], [8.162, 0.094, 23.087], [4.422, 6.566, 17.127], [4.591, 5.199, 21.013], [6.451, 9.284, 20.332], [2.912, 2.673, 24.196], [2.528, 7.322, 19.795], [1.479, 8.051, 14.907], [3.981, 1.9, 17.743], [9.27, 8.289, 15.947], [3.804, 4.595, 11.992], [4.103, 2.367, 15.673], [1.108, 4.77, 20.942], [7.668, 9.889, 16.866], [7.705, 2.721, 18.057], [0.739, 9.305, 16.692], [10.122, 7.114, 19.78], [10.041, 2.773, 16.968], [3.856, 10.444, 15.296], [2.53, 1.209, 18.385], [4.848, 2.744, 20.28], [4.76, 4.593, 13.959], [7.876, 2.669, 20.775], [2.419, 8.076, 12.74], [2.797, 4.279, 15.838], [9.865, 9.52, 18.484], [1.431, 1.306, 16.988], [1.246, 6.899, 17.235], [8.096, 1.394, 19.595], [9.108, 6.45, 12.727]]}, "structure_after_r2SCAN": {"cell_angstrom": [10.5, 10.5, 30.0], "elements": "O O Si O Si O O O O O Si Si O O O O O O O Si O O Si O O O O O Si O O O O Si O Si O Si O O Si O O O Si O O O Si O Si Si Si Si Si O O O O O O O O O Si Si Si Si O Si O Si Hf O O O Hf Hf O O O O O O Hf Hf O O O O O O O O O O O O O O O Hf Hf O O Hf Hf O O Hf Hf O O O Hf O O Hf Hf Hf O Hf O O O O O Hf O O Hf Hf O Hf O O O O Hf Hf O O Hf Hf O O O O Th Th O Th O Th O Th O Ge O O O Th O O O O Ge O", "tags": "000100110111100000111011001101010000010101100100101111111100111110000000112212212121222121111221222222112111122221221122112121122211211112121112111111111111111111111111", "positions_angstrom": [[3.497, 2.172, 6.473], [4.709, 10.22, 8.8], [0.591, 2.062, 8.835], [7.507, 2.598, 9.558], [2.102, 1.363, 6.483], [1.678, 7.81, 5.375], [0.653, 2.11, 10.439], [3.286, 1.331, 10.616], [9.574, 1.588, 8.491], [8.624, 0.475, 10.7], [6.918, 4.042, 9.987], [9.446, 5.241, 11.564], [5.67, 3.871, 10.968], [1.025, 2.388, 5.818], [9.637, 4.157, 6.566], [4.038, 8.484, 6.027], [7.383, 0.137, 8.442], [5.687, 0.768, 6.633], [4.314, 6.808, 11.268], [7.115, 2.858, 16.652], [10.312, 5.897, 10.35], [10.448, 8.305, 9.108], [4.632, 1.025, 9.762], [8.054, 4.795, 10.89], [1.365, 6.654, 7.756], [8.922, 6.267, 8.187], [8.54, 7.749, 10.598], [2.359, 7.719, 9.999], [2.509, 8.99, 6.133], [0.417, 8.309, 11.925], [2.26, 10.498, 5.608], [4.442, 1.654, 12.941], [4.19, 7.248, 8.404], [8.236, 1.189, 9.31], [9.948, 6.637, 5.84], [6.011, 10.142, 7.774], [7.526, 5.428, 6.146], [3.633, 6.642, 9.796], [5.747, 3.474, 6.548], [2.404, 10.324, 12.661], [4.978, 2.168, 7.087], [8.529, 3.198, 15.961], [10.233, 3.945, 12.157], [4.911, 2.234, 8.73], [9.001, 5.64, 6.695], [4.503, 7.582, 14.3], [5.216, 6.1, 6.508], [1.629, 1.094, 8.032], [0.363, 2.473, 11.977], [0.963, 3.523, 8.195], [5.029, 9.124, 14.604], [9.502, 7.037, 9.481], [5.75, 0.636, 12.498], [2.968, 1.201, 12.219], [9.363, 8.029, 12.015], [3.183, 5.113, 9.811], [5.313, 9.691, 13.027], [1.931, 2.456, 12.58], [6.573, 4.87, 8.601], [2.074, 9.091, 7.686], [8.69, 9.344, 12.745], [5.757, 0.741, 10.889], [9.926, 1.37, 12.723], [7.26, 1.034, 12.948], [8.648, 0.415, 12.306], [6.244, 4.941, 6.994], [4.938, 7.596, 7.036], [1.471, 7.997, 8.681], [6.199, 8.6, 7.308], [1.042, 6.544, 6.157], [1.518, 5.007, 5.873], [0.704, 3.779, 6.592], [10.381, 8.798, 20.073], [8.858, -0.211, 20.488], [6.94, 6.2, 22.421], [10.44, 3.677, 22.231], [8.541, 6.418, 18.928], [8.69, 5.085, 22.713], [8.686, 8.964, 24.167], [6.493, 1.451, 16.078], [6.94, 3.676, 22.229], [6.802, 5.353, 18.847], [3.44, 6.199, 22.422], [3.038, 9.812, 18.348], [5.189, 5.086, 22.713], [1.688, -0.163, 22.699], [8.693, 6.525, 24.233], [5.898, 3.904, 16.257], [10.439, 0.956, 22.413], [7.301, 0.146, 18.597], [9.101, 5.912, 17.125], [2.251, 5.765, 12.989], [6.453, 8.995, 15.325], [5.187, 8.965, 24.171], [5.19, 6.524, 24.236], [2.079, 1.999, 19.668], [6.937, 8.928, 22.217], [5.188, 3.711, 24.182], [10.44, 6.202, 22.411], [5.187, 1.269, 24.228], [10.44, 8.931, 22.215], [6.94, 7.674, 23.804], [4.888, 6.125, 18.824], [5.392, 7.785, 19.823], [3.44, 8.926, 22.217], [1.985, 5.568, 15.066], [10.395, 3.402, 20.083], [9.955, 0.473, 15.905], [0.156, 4.977, 14.934], [1.688, 5.085, 22.712], [10.44, 7.673, 23.798], [1.69, 3.711, 24.184], [1.689, 1.268, 24.23], [10.918, 4.139, 18.273], [3.44, 7.674, 23.804], [3.439, 0.952, 22.412], [3.446, 4.644, 18.587], [6.838, 3.683, 20.094], [10.44, 2.418, 23.811], [6.939, 2.418, 23.809], [9.986, 1.785, 18.627], [9.186, 6.31, 15.281], [8.688, 3.711, 24.185], [8.899, 4.838, 20.368], [3.438, 3.675, 22.228], [5.184, 10.11, 20.588], [7.356, 6.057, 14.712], [5.188, -0.164, 22.697], [1.685, 6.524, 24.233], [6.939, 0.952, 22.415], [5.518, 5.848, 15.222], [3.605, 3.369, 20.15], [8.689, 1.269, 24.232], [3.584, 8.921, 20.119], [1.663, 9.674, 20.589], [7.545, 8.107, 18.152], [8.527, 7.792, 20.457], [1.688, 8.964, 24.17], [1.657, 5.776, 18.679], [8.689, -0.161, 22.698], [4.819, 6.503, 16.899], [5.085, 4.933, 20.619], [6.958, 9.042, 19.97], [3.439, 2.418, 23.807], [3.028, 7.112, 19.41], [1.685, 7.783, 14.61], [4.102, 2.003, 17.876], [9.594, 8.238, 15.578], [3.795, 4.498, 11.91], [4.221, 2.213, 15.727], [1.606, 4.597, 20.557], [8.07, 9.77, 16.544], [7.407, 2.737, 18.273], [1.13, 9.176, 16.343], [10.647, 6.918, 19.376], [10.62, 2.667, 16.413], [3.996, 10.196, 15.244], [2.717, 1.027, 18.334], [5.313, 2.447, 20.233], [4.389, 4.6, 14.124], [8.49, 2.405, 20.605], [2.527, 8.034, 12.608], [2.321, 3.613, 15.698], [10.335, 9.34, 18.123], [1.881, 1.081, 16.754], [1.698, 6.559, 16.829], [8.474, 1.213, 19.334], [9.243, 6.465, 12.698]]}, "run_times": ["melt and quench of 2 cells with the learned potential PET-MAD, 64 runs (168 atoms): 3,576 to 6,918 s each on 4 vCPUs (AMD EPYC, Intel Xeon).", "r²SCAN relaxation, 127 runs (168 atoms): 183 to 1,219 s each on 16 vCPUs (AMD EPYC, Intel Xeon).", "HSE06 single point, 4 runs (168 atoms): 518 to 1,259 s each on 16 vCPUs (AMD EPYC, Intel Xeon)."]}